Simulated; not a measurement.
{"material": "amorphous Ge₃₉Sb₂₈Te₃₃", "family": "selector and phase-change alloys", "design": {"base": "Te", "second": "Ge", "second_percent": 39, "third": "Sb", "third_percent": 28, "fourth": null, "fourth_percent": 0}, "nominal_atomic_percent": {"Ge": 39.0, "Sb": 28.0, "Te": 33.0}, "method": "One cell of this glass, which learned potentials quenched from the melt and DFT then relaxed. One cell's values scatter about the glass's. The melts were cooled under a load, which was chosen to bring six trial glasses near their measured densities. So fast a quench leaves more disorder than a real glass has, and the composition may really crystallise or unmix. VASP then calculated the cells in r²SCAN+rVV10 at one k-point, without spin. A cell counts as relaxed if no force is over 0.15 eV/Å. A learned potential proposes how the ions follow a strain or a field, and directions in which it slides are pinned. That can leave one cell's modulus a fifth too high. The moduli are Voigt's averages, an upper bound. Neighbours are counted within 0.4 Å of the sum of their covalent radii but not across four-membered rings, and their means are over the atoms. The mean bond length averages each kind of bond's median. The formation energy is from the elements' crystals and molecules, whose runs had their own cutoff and k-meshes, with no correction. The electrons' responses are plain r²SCAN's. The spectrum is of independent electrons on a finer mesh, with the empty bands raised by HSE06's shift. Tauc's line is fitted where α is 100,000 to 400,000 per cm. The index is at 1550 nm, from that spectrum alone. The index leaves out the defects' absorption, below the Tauc gap or under 0.25 eV in r²SCAN. A nearly gapless cell's index can be a fifth from the others'.", "check_against_measurements": {"summary": "Against measurements on chalcogenide films and glasses, this method's mean error, and its root-mean-square error in a change, were: density 3% low and 4% (32 cases, and 1 with no value); Young's modulus 14% low and 20% (32 cases); index 7% high and 11% (18 cases); dielectric constant κ 4% high and 24% (8 cases, and 2 with no value); Tauc gap 22% low and 29% (27 cases). Over amorphous materials of all sorts, they were 1% high and 2% for 50 bond lengths, and 1% high and 13% for 53 coordination numbers. Between like materials the Tauc gap did no better than predicting no change. There were too few cases to judge dielectric constant κ. No formation energy or thermal conductivity was compared.", "properties": {"density": {"bar": "met", "least_change_taken_as_resolved": "10%"}, "Young's modulus": {"bar": "missed, with an error in a change of 20%, against a bar of 13% and 44% for predicting no change", "least_change_taken_as_resolved": "22%"}, "refractive index": {"bar": "missed, with an error in a change of 11%, against a bar of 3.5% and 22% for predicting no change", "least_change_taken_as_resolved": "13%"}, "mean bond length": {"bar": "missed, with an error in a change of 2.7% among films, against a bar of 2% and 22% for predicting no change", "least_change_taken_as_resolved": "4%"}, "mean coordination number": {"bar": "missed, with an error in a change of 13% (15% among films), against a bar of 10% and 69% for predicting no change", "least_change_taken_as_resolved": "17%"}}, "failed": {"Tauc gap, between like materials": "an error in a change of 29%, against a bar of 9% and 24% for predicting no change"}}, "atoms_in_the_cell": {"Ge": 39, "Sb": 28, "Te": 33}, "density_g_per_cm3": 5.661, "youngs_modulus_gpa": 29.35, "mean_coordination": 3.22, "mean_bond_length_angstrom": 2.728, "formation_energy_ev_per_atom": 0.09, "bulk_modulus_gpa": 23.637, "shear_modulus_gpa": 11.349, "failures": [], "structure_from_the_learned_potential": {"cubic_cell_side_angstrom": 14.514, "positions_angstrom": {"Ge": [[0.751, 7.044, 5.819], [12.039, 8.919, 5.137], [6.315, 6.166, 8.325], [5.682, 4.749, 4.641], [0.67, 10.797, 11.066], [4.027, 12.988, 11.011], [7.989, 1.056, 8.108], [5.0, 3.514, 0.264], [2.855, 2.033, 4.651], [7.979, 13.579, 3.19], [4.004, 11.641, 1.429], [13.501, 6.264, 9.653], [9.64, 11.68, 3.48], [6.02, 3.269, 10.865], [9.844, 4.878, 8.465], [5.049, 0.063, 12.582], [9.829, 13.761, 7.995], [12.106, 2.194, 8.831], [5.452, 9.283, 9.946], [5.14, 13.607, 0.338], [4.508, 0.77, 6.008], [11.635, 2.161, 5.062], [2.637, 5.582, 6.552], [12.1, 0.334, 1.767], [6.376, 4.085, 6.943], [2.155, 5.608, 2.735], [4.51, 7.122, 6.978], [12.974, 12.534, 2.074], [2.824, 11.195, 12.181], [8.125, 12.202, 12.02], [8.107, 9.875, 4.076], [4.307, 9.273, 12.092], [10.056, 11.362, 7.236], [8.465, 1.139, 14.412], [2.107, 11.009, 14.498], [3.305, 4.414, 4.51], [0.048, 12.292, 0.147], [11.33, 11.272, 5.174], [9.127, 5.647, 3.687]], "Sb": [[0.636, 10.915, 6.594], [6.859, 5.795, 12.049], [13.276, 7.586, 13.366], [7.782, 7.922, 10.014], [12.191, 0.177, 7.023], [1.371, 8.473, 0.312], [14.152, 5.802, 3.678], [5.424, 6.715, 14.511], [2.138, 0.995, 2.289], [2.292, 3.637, 8.343], [6.093, 9.545, 14.073], [11.036, 4.942, 1.734], [8.204, 9.413, 6.763], [13.355, 8.425, 2.807], [13.082, 14.165, 11.833], [3.136, 13.101, 6.601], [5.505, 11.395, 6.68], [13.73, 4.874, 14.079], [0.526, 4.715, 11.473], [11.214, 7.72, 1.01], [2.534, 14.246, 9.21], [3.004, 7.094, 12.869], [3.705, 9.452, 7.901], [4.887, 2.215, 8.231], [13.489, 8.647, 7.353], [11.438, 4.238, 12.344], [3.437, 7.892, 2.299], [13.525, 12.686, 4.833]], "Te": [[4.507, 5.624, 10.223], [7.179, 3.965, 2.73], [8.267, 7.887, 2.371], [10.874, 11.228, 1.206], [3.856, 2.377, 12.332], [5.725, 10.977, 3.832], [14.156, 2.127, 10.504], [8.529, 9.441, 12.61], [11.25, 1.045, 13.831], [13.678, 1.925, 3.086], [0.876, 8.358, 10.275], [2.343, 4.009, 0.698], [2.396, 12.797, 3.233], [9.823, 2.589, 10.151], [6.219, 11.873, 9.951], [7.7, 12.962, 0.408], [13.102, 11.15, 12.717], [0.78, 0.077, 13.629], [10.109, 7.387, 6.163], [2.033, 9.136, 4.708], [11.262, 6.825, 11.088], [11.637, 10.329, 9.07], [5.109, 1.202, 1.887], [9.92, 1.074, 3.053], [5.718, 7.351, 4.684], [7.457, 0.733, 11.818], [12.416, 4.471, 7.557], [0.073, 12.682, 9.283], [9.184, 4.586, 14.056], [6.993, 14.503, 5.715], [0.981, 1.902, 6.464], [10.358, 13.004, 10.498], [8.837, 3.19, 6.513]]}}, "structure_relaxed_by_dft": {"cubic_cell_side_angstrom": 14.527, "positions_angstrom": {"Ge": [[0.585, 6.912, 5.937], [11.958, 8.869, 5.01], [6.299, 6.188, 8.321], [5.721, 4.822, 4.685], [0.688, 10.806, 11.079], [4.074, 12.968, 11.157], [8.171, 1.093, 8.164], [5.061, 3.567, 0.226], [2.948, 1.974, 4.558], [8.032, 13.972, 3.158], [3.956, 11.641, 1.535], [13.421, 6.322, 9.566], [9.511, 11.94, 3.553], [6.263, 3.357, 10.757], [9.906, 4.843, 8.432], [5.097, 0.125, 12.668], [9.935, 13.808, 7.82], [12.224, 2.122, 8.772], [5.491, 9.278, 10.023], [5.016, 13.642, 0.396], [4.578, 0.697, 5.951], [12.014, 2.182, 5.05], [2.611, 5.518, 6.505], [12.12, 0.341, 1.773], [6.419, 4.092, 6.958], [2.189, 5.56, 2.659], [4.437, 7.12, 7.012], [12.92, 12.498, 2.104], [2.794, 11.189, 12.258], [8.355, 12.117, 12.175], [7.958, 10.103, 4.073], [4.258, 9.24, 12.137], [9.97, 11.3, 7.263], [8.393, 0.815, 0.052], [2.053, 11.051, 0.055], [3.352, 4.368, 4.453], [14.495, 12.3, 0.159], [11.21, 11.228, 5.168], [9.178, 6.172, 3.273]], "Sb": [[0.379, 10.719, 6.691], [6.819, 5.841, 12.078], [13.362, 7.695, 13.365], [7.819, 7.804, 10.054], [12.349, 0.088, 6.923], [1.389, 8.465, 0.323], [14.187, 5.832, 3.605], [5.239, 6.749, 0.212], [2.237, 1.006, 2.166], [2.358, 3.543, 8.278], [5.985, 9.537, 14.165], [11.219, 5.131, 1.745], [8.128, 9.332, 6.669], [13.536, 8.525, 2.803], [13.095, 14.095, 11.784], [3.204, 13.022, 6.643], [5.598, 11.334, 6.852], [13.744, 4.911, 13.987], [0.448, 4.714, 11.326], [11.395, 7.913, 0.958], [2.633, 14.21, 9.267], [2.974, 7.052, 12.888], [3.687, 9.455, 7.997], [4.957, 2.169, 8.173], [13.154, 8.54, 7.405], [11.366, 4.284, 12.44], [3.451, 7.87, 2.356], [13.447, 12.579, 4.859]], "Te": [[4.535, 5.488, 10.194], [7.475, 4.138, 2.926], [8.028, 8.284, 2.182], [10.718, 11.354, 1.27], [4.092, 2.527, 12.294], [5.478, 10.987, 4.022], [14.273, 2.104, 10.502], [8.431, 9.295, 12.769], [11.116, 0.739, 13.85], [13.822, 2.004, 2.921], [0.921, 8.393, 10.258], [2.38, 3.988, 0.563], [2.27, 12.88, 3.254], [9.902, 2.548, 10.021], [6.33, 11.85, 10.171], [7.502, 12.67, 0.357], [13.053, 11.157, 12.678], [0.697, 0.114, 13.752], [9.963, 7.132, 5.7], [1.852, 9.07, 4.896], [11.212, 6.812, 11.093], [11.377, 10.181, 9.144], [5.293, 1.259, 1.913], [10.104, 1.29, 3.23], [5.675, 7.429, 4.732], [7.565, 0.604, 11.961], [12.525, 4.462, 7.581], [0.134, 12.812, 9.382], [9.196, 4.69, 14.249], [7.086, 14.389, 5.706], [1.03, 1.864, 6.343], [10.434, 13.363, 10.372], [8.857, 3.165, 6.481]]}}, "run_times": ["melt and quench on a learned NEP in LAMMPS, and an anneal on PET-MAD-S 1.6, 6 runs (100 atoms): 803 to 1,290 s each on 4 vCPUs (AMD EPYC, Intel Xeon).", "r²SCAN+rVV10 relaxation in VASP, 6 runs (100 atoms): 765 to 1,751 s each on 16 vCPUs (AMD EPYC, Intel Xeon).", "a step, with no result, 4 runs: 64 to 173 s each on 16 vCPUs (AMD EPYC, Intel Xeon).", "r²SCAN+rVV10 elastic constants in VASP, 6 runs (100 atoms): 1,011 to 1,550 s each on 16 vCPUs (AMD EPYC, Intel Xeon).", "HSE06 levels in VASP, 4 runs (100 atoms): 162 to 243 s each on 16 vCPUs (AMD EPYC, Intel Xeon).", "r²SCAN optical spectrum in VASP, 4 runs (100 atoms): 468 to 675 s each on 16 vCPUs (AMD EPYC, Intel Xeon)."]}